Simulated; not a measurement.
{"formula": "TlInP2Se6", "space_group": "P-1", "property": "the band gap in the modified Becke–Johnson potential, a semilocal stand-in for a hybrid", "method": {"name": "the mBJ potential, starting from the crystal as relaxed in r²SCAN+rVV10", "program": "VASP 6.6.1", "run_in": "mBJ", "in_general": "Tran and Blaha's potential (2009) is made for gaps. It is self-consistent on the ground state's structure and magnetic order, without spin–orbit coupling. In our tests against measured gaps, it erred by 0.2 eV without bias for 29 common s–p semiconductors, where r²SCAN was 0.55 too low. mBJ averaged 0.7 too low for wide-gap insulators, 0.4 for empty d shells and 1.3 for copper(I). Open d shells can be far off. VASP gives the potential and its levels, and our own scripts find the band edges.", "caveats": ["The authors of mBJ fitted its two parameters to the measured band gaps of 23 solids, and this crystal may have been among them."]}, "structure": {"cell": {"a": 6.47, "b": 7.585, "c": 12.169, "alpha": 100.61, "beta": 93.65, "gamma": 113.3}, "sites": [["Tl", "2i", 0.185, 0.3244, 0.0385], ["In", "2i", 0.293, 0.0689, 0.5919], ["P", "2i", 0.0689, 0.6562, 0.2958], ["P", "2i", 0.1996, 0.9485, 0.2458], ["Se", "2i", 0.0545, 0.2848, 0.5383], ["Se", "2i", 0.0944, 0.9788, 0.7758], ["Se", "2i", 0.2003, 0.5556, 0.8321], ["Se", "2i", 0.3292, 0.9146, 0.0897], ["Se", "2i", 0.3585, 0.5775, 0.3152], ["Se", "2i", 0.4685, 0.1587, 0.3898]], "relaxed_in": "r²SCAN+rVV10", "starting_structure": "a measured one from the Crystallography Open Database"}, "values": {"band_gap_in_mBJ_in_eV": 1.98, "excess_of_the_least_direct_gap_over_the_band_gap_in_mBJ_in_eV": 0.13}, "notes_on_the_results": {"notes": ["Band gap in mBJ, by VASP, on the structure that r²SCAN+rVV10 gave: 1.98 eV, indirect, from the zone-boundary point k = (0, 0.5, 0) to a point near k = (0, −0.09, 0.38). The least direct gap is 2.11 eV, at the zone-boundary point k = (0, 0.5, 0). Here k is in the reciprocal axes of the conventional cell.", "The potential's strength c, which follows from the cell's mean of |∇ρ|/ρ, is 1.24. Becke and Johnson's own potential has c = 1.", "Band gap in r²SCAN+rVV10 itself, by our DFT code in the ground state: 1.77 eV, indirect, from a point near k = (0.43, −0.39, 0.52) to a point near k = (0, −0.09, 0.4)."]}, "run_times": {"this_calculation": ["VASP, mBJ ground state and band-edge search (20 atoms, 18 k-points): 44 min on 16 vCPUs (AMD EPYC)."]}}